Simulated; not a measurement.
{"film": "amorphous Sn–Zn oxide (Sn:Zn = 1:1)", "defect": "an oxygen vacancy", "series": "Oxygen vacancies in amorphous Sn–Zn oxide (Sn:Zn = 1:1), from site to site", "method": "Plane-wave PAW DFT in our DFT code, at the one k-point (¼, ¼, ¼) and at the film's own fixed lattice. r²SCAN found the structures, with the middle of a smooth cutoff at 330 eV in the searches and then at 540 eV. HSE06, DD-PBE0 and HISS are single points at those structures, at 510 eV. DD-PBE0 has 1/ε∞ = 0.263 of exact exchange, by the film's calculated ε∞, and HISS is a double range-separated hybrid. An even number of electrons was relaxed without spin, and then tested for a lower magnetic state in r²SCAN, but in the hybrids only at saddles with a narrow gap. \"HSE06, relaxed\" is no single point, but has each structure converged again in HSE06. At each charge DFT relaxed starting structures about the site, and for a full shell that stayed there a learned potential proposed more. The lowest form at the site was taken, which needn't be the lowest in the cell. Where hops were searched, it then settled, step by step, into any lower minimum that it reaches with its electrons kept, either over less than 0.2 eV or, if that minimum is no hop away, by a way no higher than its lowest hop. Values are for the settled form unless they say otherwise. A vacancy lies at that O site of the perfect film which is left over when all O are matched to those by the least movement, so it can move while trapped electrons stay on some of the same metals. An ionised one often settles at another site, and its main level then includes that move. Annealing, which wasn't done, would let an ionised one find lower sites and the glass close up further about it, and so raise its levels. Where no other start held two electrons, some moved metals or an O by 1 to 3 Å to make room for them, and how fast such a form arises is unknown. A formation energy has the Fermi level at the conduction edge, counts O from ½O₂ and H from ½H₂ at rest, and has Kumagai and Oba's correction for a charge's images. A level (q/q′) is the Fermi level at which those charges tie. Levels are counted from the same method's conduction edge in the perfect cell, with its atoms at rest, so a negative one is in the gap and a positive one in the band. That edge is at Γ, from a 2×2×2 mesh. Electrons that spread over more than a quarter of the atoms are the band's, and give no value. Atoms' shares and charges, lengths and harmonic wavenumbers are r²SCAN's. A free energy adds the ideal gas and three modes for each atom that comes or goes, and no other change in the film's vibrations or edges. To see whether the glass itself had relaxed, each full shell's form was undone, with any missing O put back in the best of up to 25 holes. A form one hop away wasn't, and may include such a gain. It's the end of one of the lowest few hops, and others may end lower. A metal counts as bonded to O and to H within 2.6 and 2.35 Å for Sn and 2.5 and 2.25 Å for Zn. A bond to O is broken or made if it passes that by 0.15 Å on both sides. Coordinates are in Å from the O, the vacant site, the H or the middle of two H.", "film's_making": "The film is modelled by 6 cubic and periodic cells of 155 atoms, with no surface and no hydrogen of their own. They're fully oxidised (Sn at +4, Zn at +2), so no cation dopes them, and they have no carriers. A learned potential cooled each from a melt, at 30 K/ps from 1,900 to 700 K, at no pressure. Its cations began mixed at random, and cells so small can't show whether they would separate. r²SCAN relaxed the cells to zero pressure, though a cube keeps a shear stress, mostly of 1 to 2 GPa, and aged them: it put a vacancy (neutral, and +2) or a proton at each O, or a hydride beside each metal atom, relaxed, undid that and relaxed again, and kept forms that were over 0.04 eV lower with no O–O or metal–metal bond. A wider search can still find lower ones. A sputtered or ALD film isn't made so, and its structure may differ.", "known_errors": "A random sample of defects was repeated, across some tens of amorphous oxides of In or Sn with various other cations. At the same structures, 34 r²SCAN levels differed in VASP by 0.03 eV, and 70 formation energies by 0.05 (root mean squares; 2 and 4% of the gap). From each method's conduction edge, 136 levels lay on average 0.53 eV higher in r²SCAN than in the RPA with G₀W₀'s edge, and 0.38 higher in HSE06 (20 and 14% of G₀W₀'s gap). DD-PBE0's and HISS's differed from the RPA's by 2 and 4% of it (root mean squares), though their gaps are 19 and 23% wider. None of those was a one-electron level, or that of a hydroxyl's own search. The following tests are of the same methods in amorphous In–Ga–Zn oxides, and not in this film. At 34 sites r²SCAN's search was repeated with twice the effort and another seed. Of their 60 forms, 49 kept their energy within 0.05 eV. Seven came out lower, by up to 0.4 eV (about 30% of r²SCAN's gap), and four higher, by up to 0.75. Forms in five compositions were relaxed again in cells eight times as large, in r²SCAN at the lower cutoff and with no new search. Some bare vacancies then gave their electrons to the band, and fell by 0.4 to 1.5 eV (30% of r²SCAN's gap or more), so the small cell can hold forms that a film wouldn't. They were all three neutral ones whose filled level lay within 0.3 eV of the conduction edge, three of 13 from there to 0.7, and seven of nine at +1 within 0.6, but none of 13 deeper forms. With electrons kept at the defect, 39 levels moved by 0.05 eV (root mean square; 4% of that gap), and 81 formation energies by 0.06, but 20 others, in which more than five atoms move over 0.5 Å, by 0.18 (15%). Where the ionised vacancy barely stays at its site, how far it settles depends on the search. ", "lab_check": "Nothing that this method gives for defects in this film has been checked against measurements. Against six measured amorphous oxides with Sn or Mg, HSE06's gaps were on average 31% too narrow, and HISS's and DD-PBE0's 12 and 15% off (root mean squares). What follows is of the same method in oxides of In, Ga and Zn alone. We found no measured thermodynamic level or formation energy of this defect in an amorphous film, so those and their trends with composition are unchecked. In crystalline ZnO, each method makes the vacancy deep, with no stable +1 charge, as is observed. Its filled level's depth there was 32% (1.0 eV) less than its absorption peak's energy in HSE06, which misses our bar of 0.8 eV, and 9 to 11% less in DD-PBE0 and HISS. With no bar set, 53 neutral vacancies' filled levels in amorphous InGaZnO₄ were compared with the mean optical depths of states in two sorts of transistor, which were put down to vacancies only by comparison with DFT. On average HSE06's were 17 and 31% too shallow, DD-PBE0's 36 and 13% too deep, and HISS's within 15%. HSE06's gap of amorphous InGaZnO₄ is 21% under measured ones, and DD-PBE0's and HISS's are 8 to 9% over.", "cell": {"atoms": "Sn31 Zn31 O93", "side_Å": 12.39, "film's_density_g/cm³": 6.2}, "site": "cell 6, site 93 (SnZn3), an O that was chosen at random, apart from its cell's others", "that_O_in_the_perfect_film": {"its_metals_(and_how_many_O_each_has)": "Zn at 1.94 Å (5 O), Zn at 2.01 Å (5 O), Sn at 2.01 Å (6 O), Zn at 2.41 Å (5 O)", "Bader_charge_e": -1.27, "electron's_potential_energy_over_the_mean_at_O_eV": 0.34, "atoms_within_3.5_Å_xyz": "O 0.00 0.00 0.00; Zn 0.20 0.88 -1.72; Zn -1.99 0.27 -0.11; Sn 0.77 -1.85 0.17; Zn -0.25 0.26 2.39; O -1.22 -2.33 -0.36; O 0.22 2.05 1.74; O -1.94 -0.14 -2.10; O 0.58 -1.41 2.48; O 2.57 -1.16 0.90; O 1.51 2.34 -1.10; O -2.03 2.37 -0.11; O -2.16 0.77 2.24; O 1.90 -2.43 -1.42; Sn 1.85 2.75 0.90; O 1.32 0.30 -3.21"}, "cell's_gap_eV": {"r²SCAN": 1.15, "HSE06": 2.26, "DD-PBE0": 3.09, "HISS": 3.25, "HSE06, relaxed": 2.33}, "calculated_static_permittivity_in_the_correction": 13.5, "charges": [{"charge": "+2", "starting_structures": "28, of which 2 went to another place or bonding", "has_settled_at_another_O_site": {"its_metals_(and_how_many_O_each_has)": "Zn at 1.96 Å (5 O), Sn at 2.07 Å (6 O), Sn at 2.11 Å (6 O)", "Bader_charge_e": -1.31, "electron's_potential_energy_over_the_mean_at_O_eV": 0.35}, "from_the_chosen_site_Å": 2.66, "film's_change": {"furthest_move": "O by 2.36 Å", "move_over_0.5_Å": "5 O, 2 Sn and 1 Zn", "bonds_broken": "3 Sn–O and 5 Zn–O", "bonds_made": "3 Sn–O and 4 Zn–O"}, "atoms_within_3.5_Å_xyz": "O 1.27 -0.84 1.12; Zn -0.02 -2.02 0.31; O 1.10 0.29 -1.83; Sn 2.09 0.58 0.00; Sn -0.90 0.29 -1.98; O 0.88 2.13 0.36; O -0.69 -1.84 -1.70; O -2.51 -0.19 -0.82; Zn -1.00 2.73 0.15; O -0.83 2.29 -1.80; Zn 0.70 -0.60 2.96; O -1.18 0.07 3.00; O -1.49 -2.76 1.26; Zn -2.88 -1.57 0.83; O 1.44 -3.03 -0.49", "formation_energy_eV": {"r²SCAN": 2.57, "HSE06": 2.81, "DD-PBE0": 3.55, "HISS": 3.9, "HSE06, relaxed": 2.92}, "of_which_the_images'_correction_in_r²SCAN_eV": 0.41, "a_lower_form_one_hop_away": {"hop": "the vacancy moves", "barrier_in_r²SCAN_eV": 0.79, "formation_energy_eV": {"r²SCAN": 1.63, "HSE06": 1.79, "DD-PBE0": 2.53, "HISS": 2.86, "HSE06, relaxed": 1.89}}, "formation_energy_at_the_chosen_site,_before_it_settles_eV": {"r²SCAN": 2.92, "HSE06": 3.14, "DD-PBE0": 3.89, "HISS": 4.23, "HSE06, relaxed": 3.25}}, {"charge": "+1", "starting_structures": "4, of which 1 gave electrons to the conduction band", "trapped_electrons": {"of_the_highest_filled_level": "Sn with 4 O has 26% (and gains 0.57 e), Zn with 4 O has 6% (and gains 0.08 e)", "closest_of_those_metals": "Sn–Zn at 3.40 Å, against 3.36 in the perfect film"}, "film's_change": {"furthest_move": "O by 0.67 Å", "move_over_0.5_Å": "1 O", "bonds_broken": "1 Sn–O"}, "trapped_electrons'_Kohn–Sham_level_eV": {"r²SCAN": -0.59, "HSE06": -1.19, "DD-PBE0": -1.95, "HISS": -1.79}, "formation_energy_eV": {"r²SCAN": 3.26, "HSE06": 3.34, "DD-PBE0": 3.74, "HISS": 4.19}, "of_which_the_images'_correction_in_r²SCAN_eV": 0.11}, {"charge": "0", "starting_structures": "35, of which 5 gave electrons to the conduction band", "trapped_electrons": {"of_the_highest_filled_level": "Sn with 3 O has 17% (and gains 1.07 e)"}, "film's_change": {"furthest_move": "O by 1.12 Å", "move_over_0.5_Å": "8 O, 5 Zn and 1 Sn", "bonds_broken": "4 Sn–O and 6 Zn–O", "bonds_made": "3 Sn–O and 8 Zn–O"}, "atoms_within_3.5_Å_xyz": "Sn 0.84 -1.54 0.07; Zn -2.10 0.34 -0.03; Zn 0.06 0.94 -1.95; O 0.27 1.80 1.45; Zn -0.20 0.18 2.47; O -1.69 0.00 -1.92; O -2.02 0.77 1.95; O 2.49 -0.98 1.15; O 1.41 2.27 -1.23; O -2.09 -2.16 -0.17; O -1.91 2.46 -0.27; Sn 1.85 2.73 0.79; O 2.05 -2.40 -1.30", "trapped_electrons'_Kohn–Sham_level_eV": {"r²SCAN": -0.94, "HSE06": -1.67, "DD-PBE0": -2.44, "HISS": -2.31, "HSE06, relaxed": -1.7}, "formation_energy_eV": {"r²SCAN": 2.72, "HSE06": 2.6, "DD-PBE0": 2.65, "HISS": 3.14, "HSE06, relaxed": 2.59}}], "level_(+2/0)_from_the_conduction_edge_eV": {"r²SCAN": 0.07, "HSE06": -0.11, "DD-PBE0": -0.45, "HISS": -0.38, "HSE06, relaxed": -0.16}, "that_level_with_the_lower_forms_one_hop_away_eV": {"r²SCAN": 0.54, "HSE06": 0.41, "DD-PBE0": 0.06, "HISS": 0.14, "HSE06, relaxed": 0.35}, "stable_charge_at_the_conduction_edge,_before_any_hop": {"r²SCAN": "+2", "HSE06": "0", "DD-PBE0": "0", "HISS": "0", "HSE06, relaxed": "0"}, "those_methods_agree_on_it": false, "levels_with_every_charge_at_the_chosen_site_eV": {"(+2/0)": {"r²SCAN": -0.1, "HSE06": -0.27, "DD-PBE0": -0.62, "HISS": -0.54, "HSE06, relaxed": -0.33}, "(+2/+1)": {"r²SCAN": 0.35, "HSE06": 0.2, "DD-PBE0": -0.14, "HISS": -0.04}, "(+1/0)": {"r²SCAN": -0.55, "HSE06": -0.75, "DD-PBE0": -1.1, "HISS": -1.04}}, "correlation_energy_U_there,_the_second_electron's_level_less_the_first's_eV": {"r²SCAN": -0.89, "HSE06": -0.95, "DD-PBE0": -0.95, "HISS": -1.01}, "notes": ["At charge +1, in r²SCAN, the highest filled level lies over the conduction edge or within 0.6 eV of it, so in a larger cell the band may take its electrons.", "At charge +1, relaxing in HSE06 led to another structure, with a move of 0.6 Å, so that has no value.", "At charge 0, the film doesn't go back once the defect is undone, but in r²SCAN stays 0.15 eV over where it began.", "In HSE06, DD-PBE0, HISS and relaxed HSE06, the other charge is the stable one after that hop."], "note_on_the_runs": "A run of rough relaxations has up to four, with the time of all and the steps of the longest.", "run_times": ["rough r²SCAN relaxations of a search, in our DFT code, 38 runs (154 to 155 atoms): 84 to 1,378 s each on 4 vCPUs (AMD EPYC, Intel Xeon).", "relaxations with a learned potential, and not DFT, 2 runs (154 atoms): 5 to 6 s each on one shared H100.", "r²SCAN relaxation and single point, in our DFT code, 6 runs (154 to 155 atoms): 226 to 832 s each on 8 vCPUs (Intel Xeon).", "single points in HSE06, DD-PBE0, HISS, with the search for lower states, in our DFT code, 5 runs (154 to 155 atoms): 36 to 129 s each on one H100.", "HSE06 relaxation and single point, in our DFT code, 5 runs (154 to 155 atoms): 22 to 63 s each on one H100.", "the molecule O₂ in each method, in our DFT code (2 atoms): 215 s on 8 vCPUs (AMD EPYC).", "r²SCAN force constants by finite differences, in our DFT code (155 atoms): 355 s on 8 vCPUs (Intel Xeon).", "single points in r²SCAN, HSE06, DD-PBE0, HISS, with the search for lower states, in our DFT code (155 atoms): 110 s on one H100.", "single points in HSE06, with the search for lower states, in our DFT code (155 atoms): 39 s on one H100."]}